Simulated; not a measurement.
{"formula": "FeGe(OH)6", "space_group": "P-1", "property": "the elastic constants, and the bulk, shear and Young's moduli", "method": {"name": "small strains, starting from the crystal as relaxed in r²SCAN+D4", "program": "our DFT code", "run_in": "r²SCAN+D4", "as_run": ["Our DFT code strained the relaxed crystal, in r²SCAN+D4."], "by_quantity": ["elastic constant C₁₁, elastic constant C₁₂, elastic constant C₁₃, elastic constant C₃₃, elastic constant C₄₄, elastic constant C₆₆: r²SCAN+D4; in the model cell's axes, which needn't be the real crystal's"], "in_general": "The cell is strained slightly along each independent direction, its atoms are relaxed, and the elastic constants are read from the stresses, in the ground state's own method and magnetic order. The moduli are Hill's means for a dense polycrystal at 0 K. They say how a perfect crystal gives at first, and nothing of when it yields or breaks. Our DFT code, VASP or ABINIT gives the forces and stresses, and our own scripts fit the constants to them. Outside our DFT code they also relax the atoms, and they correct VASP's stress for its cutoff.", "caveats": ["The real crystal is in P4₂/n, with its H disordered. This is an ordered model of it."]}, "notes": ["Our DFT code strained the relaxed crystal, in r²SCAN+D4."], "structure": {"cell": {"a": 7.405, "b": 7.496, "c": 7.514, "alpha": 90.16, "beta": 90.35, "gamma": 90.14}, "sites": [["Fe", "1a", 0, 0, 0], ["Fe", "1e", 0.5, 0.5, 0], ["Fe", "1f", 0.5, 0, 0.5], ["Fe", "1g", 0, 0.5, 0.5], ["Ge", "1b", 0, 0, 0.5], ["Ge", "1c", 0, 0.5, 0], ["Ge", "1d", 0.5, 0, 0], ["Ge", "1h", 0.5, 0.5, 0.5], ["O", "2i", 0.0571, 0.4261, 0.7675], ["O", "2i", 0.0728, 0.0735, 0.7308], ["O", "2i", 0.0832, 0.7342, 0.9384], ["O", "2i", 0.0863, 0.7666, 0.5524], ["O", "2i", 0.2331, 0.0647, 0.4187], ["O", "2i", 0.2359, 0.4356, 0.0762], ["O", "2i", 0.2645, 0.0814, 0.0593], ["O", "2i", 0.2668, 0.4217, 0.4296], ["O", "2i", 0.4131, 0.5545, 0.7326], ["O", "2i", 0.4183, 0.9421, 0.7653], ["O", "2i", 0.4299, 0.7687, 0.0718], ["O", "2i", 0.4375, 0.733, 0.4295], ["H", "2i", 0.0646, 0.2941, 0.7593], ["H", "2i", 0.094, 0.7384, 0.8086], ["H", "2i", 0.1993, 0.0348, 0.7416], ["H", "2i", 0.2112, 0.7613, 0.5096], ["H", "2i", 0.2387, 0.0585, 0.2878], ["H", "2i", 0.2402, 0.4394, 0.208], ["H", "2i", 0.2603, 0.2138, 0.057], ["H", "2i", 0.2621, 0.2906, 0.437], ["H", "2i", 0.2886, 0.5106, 0.7358], ["H", "2i", 0.3015, 0.7581, 0.037], ["H", "2i", 0.4059, 0.8121, 0.7604], ["H", "2i", 0.4341, 0.7375, 0.2988]], "relaxed_in": "r²SCAN+D4", "starting_structure": "one from the Crystallography Open Database (Ross et al., American Mineralogist, 1988), to which we added H by geometry"}, "values": {"bulk_modulus_in_GPa": 88, "shear_modulus_in_GPa": 53, "Young's_modulus_in_GPa": 132}, "notes_on_the_results": {"notes": ["Elastic constants in GPa (atoms relaxed under strains of about 1%, x along a and y in the plane of a and b): C₁₁ = 170, C₁₂ = 41.3, C₁₃ = 45.2, C₂₂ = 198, C₂₃ = 34.5, C₃₃ = 186, C₄₄ = 39.6, C₅₅ = 47.7, C₆₆ = 42.7, C₁₄ = −0.1, C₁₅ = −2.1, C₁₆ = −5.6, C₂₄ = 9.2, C₂₅ = −0.4, C₂₆ = 3.4, C₃₄ = −7.7, C₃₅ = 1.9, C₃₆ = 3.5, C₄₅ = 0.4, C₄₆ = 0.3, C₅₆ = −0.2.", "A polycrystal, by Hill's mean: bulk modulus 88.3 GPa, shear modulus 52.7 GPa, Young's modulus 132 GPa, Poisson's ratio 0.25.", "A scan of these strained cells with the program dftd4 found no sharp step in D4."]}, "run_times": {"this_calculation": ["Our DFT code, r²SCAN+D4 relaxation in a fixed cell for the elastic constants, 13 runs (56 atoms, 48 k-points, spin-polarised): from 2.1 min (1 step) to 13 min (7 steps) on 16 vCPUs, summing to 81 min.", "dftd4, D4 dispersion coefficients under strain (56 atoms): 4 s on 4 vCPUs (Intel Xeon).", "Together these used 22 vCPU-hours."]}}